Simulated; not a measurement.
{"formula": "Dy3CuSnSe7", "space_group": "P6_3", "property": "Bader charges", "method": {"name": "r²SCAN, with Bader's analysis of the density", "program": "our DFT code", "known_error": "In our tests on ten compounds of lanthanides with 4f in the core, our DFT code's charge on the lanthanide was 0.03 to 0.08 e higher than VASP's, and no other element's differed by more."}, "notes": ["Sites are numbered by element in the order of the structure's list, and are given only where an element's atoms differ by 0.05 e or more.", "A Bader charge is not an oxidation state: in a salt it's usually smaller, and in an alloy it also counts how the atoms share the space.", "Our own script averages the atoms' charges, and gives any maximum of the density on a bond between two like atoms of a non-metal or metalloid to those atoms.", "The values leave out spin–orbit coupling.", "The remaining notes are on the crystal's structure and ground state.", "Dy is calculated as trivalent, with its 4f electrons held in the core, so their moment and levels are left out. Its PAW file is pslibrary's, regenerated with an added f projector that was set by agreement with VASP.", "r²SCAN puts Cu's and Ag's filled d levels too high, so such a compound's gap is typically 0.6 to 1.1 eV too narrow, and can close.", "The ground state's values with spin–orbit coupling are our DFT code's without it, plus the changes that VASP finds in r²SCAN, since our DFT code can't add it with our PAW files that hold 4f electrons in the core."], "values": {"mean_charges_e": {"Dy": 1.91, "Cu": 0.27, "Sn": 1.29, "Se": -1.04}, "charges_of_unlike_sites_e": {"Se1": -0.98, "Se2": -0.98, "Se3": -1.13}, "mean_basin_volumes_Å3": {"Dy": 16.9, "Cu": 15.0, "Sn": 18.5, "Se": 29.6}}, "structure": {"cell": {"a": 10.17, "c": 6.505}, "sites": [["Dy", "6c", 0.1554, 0.3584, 0], ["Cu", "2a", 0, 0, 0.394], ["Sn", "2b", "1/3", "2/3", 0.5712], ["Se", "2b", "1/3", "2/3", 0.1829], ["Se", "6c", 0.0795, 0.5576, 0.7521], ["Se", "6c", 0.119, 0.2637, 0.4214]], "relaxed_in": "r²SCAN", "starting_structure": "a calculated one from the Materials Project"}, "ground_state": {"method": "r²SCAN", "program": "our DFT code", "energy_above_hull_meV_per_atom": 30, "magnetic_order_without_4f_moments": "none"}, "run_times": {"this_property": ["Our DFT code, r²SCAN single point with Bader charges (24 atoms, 96 k-points): 35 s on 16 vCPUs (AMD EPYC)."]}}